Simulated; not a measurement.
{"formula": "ZnIn2SnO6", "space_group": "R3", "property": "Mössbauer parameters", "of": {"nucleus": "119Sn"}, "method": {"name": "r²SCAN", "program": "dft", "known_error": "In our tests its isomer shifts missed 27 measured ones by 0.12 mm/s on average, and its splittings were typically a quarter off, and too large for tin(II)."}, "notes": ["The parameters are for atoms at rest. Velocities are for the γ ray of 23.87 keV. The splitting has the sign of eQVzz, for the excited level's tabulated quadrupole moment Q of −132 mb (Stone, IAEA, INDC(NDS)-0833, 2021).", "The isomer shift is against CaSnO₃ or SnO₂, from the density at the nucleus by a straight line that is fitted to the measured shifts of 27 sites. How well it ranks similar crystals hasn't been tested.", "Spin–orbit coupling is left out, which can move the gradients at and beside In and Sn. In our tests it moved some heavy elements' by next to nothing, and Bi's in Bi₂Se₃ by over half.", "The remaining notes are on the crystal's structure and ground state.", "The gap of an oxide of Zn, Cd, In or tetravalent Sn in r²SCAN is often half the real one."], "values": {"sites": {"Sn": {"isomer_shift_mm_per_s": 0.24, "quadrupole_splitting_mm_per_s": -0.27, "Vzz_1e21_V_per_m2": 3.23, "asymmetry": 0, "Vzz_axis": "along c"}}}, "structure": {"cell": {"a": 5.398, "c": 14.326}, "sites": [["Zn", "3a", 0, 0, 0], ["In", "3a", 0, 0, 0.2199], ["In", "3a", 0, 0, 0.7235], ["Sn", "3a", 0, 0, 0.5121], ["O", "9b", 0.012, 0.7118, 0.6112], ["O", "9b", 0.0198, 0.3137, 0.1135]], "relaxed_in": "r²SCAN", "starting_structure": "a calculated one from the Alexandria database"}, "ground_state": {"method": "r²SCAN", "program": "dft", "energy_above_hull_meV_per_atom": 40, "magnetic_order": "none"}, "notes_on_the_results": {"notes": ["By Löwdin's projections, Sn's valence shell holds 0.82 s and 1.46 p electrons, of which the p orbital along the axis of Vzz holds 0.48 electrons, and the two across it 0.49 each on average. These counts move charge from anions to cations, so they compare only between sites with like neighbours, and to about 0.03 electron. In our tests an imbalance of under 0.2 electron followed the gradient poorly. In a few test crystals an s electron was worth about +3.6 mm/s of shift, and a p electron −0.4."]}, "run_times": {"this_property": ["r²SCAN single point with electric field gradients (10 atoms, 7×7×7 k-mesh): 11 s on 4 vCPUs (AMD EPYC).", "r²SCAN single point (10 atoms, 7×7×7 k-mesh): 17 s on 4 vCPUs (AMD EPYC).", "Together these used 1.9 vCPU-minutes."]}}